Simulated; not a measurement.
{"formula": "Ba2TiS4", "space_group": "Pnma", "property": "surface energy and band edges", "of": {"face": "(0 0 1)", "termination": "Ba, with 2 S at 0.29 Å beneath it as cut"}, "method": {"name": "r²SCAN+rVV10 on a slab, with HSE06 for the band edges that are marked so", "program": "dft", "known_error": "In our tests on ten faces, ionisation energies were on average 0.4 eV off in HSE06 and 0.8 in r²SCAN, and up to 1.1 and 1.7 too low (MgO), and seven faces' affinities 0.3 and 0.4 eV off on average, and up to 0.9 and 1.2; the surface energy is untested."}, "notes": ["The cut breaks 9.7 Ba–S (3.19 to 3.23 Å) bonds per nm², for the two new faces together.", "The slab is bare and stoichiometric. A learned potential (PET-OMat) chose its cut and starting positions, from which r²SCAN+rVV10 relaxed it, with its middle held. A reconstruction may have been missed.", "The remaining notes are on the crystal's structure and ground state.", "The gap in r²SCAN+rVV10 is typically 20 to 30% too narrow, by our tests."], "caution": "The crystal's structure or ground state is in some doubt; see the notes after the results.", "values": {"surface_energy_J_per_m2": 0.42, "ionisation_energy_eV": 4.85, "electron_affinity_eV": 2.45, "ionisation_energy_hse06_eV": 5.15, "electron_affinity_hse06_eV": 2.19, "gap_at_face_eV": 2.4, "tensile_surface_stress_averaged_over_directions_N_per_m": 0.1, "outer_atoms_move_out_from_slab_middle_A": {"Ba": -0.18}}, "structure": {"cell": {"a": 9.083, "b": 6.815, "c": 12.329}, "sites": [["Ba", "4c", 0.0246, 0.25, 0.1734], ["Ba", "4c", 0.367, 0.25, 0.9168], ["Ti", "4c", 0.2721, 0.25, 0.5737], ["S", "4c", 0.0187, 0.25, 0.9067], ["S", "4c", 0.1927, 0.25, 0.4009], ["S", "8d", 0.1672, 0.5096, 0.6503]], "relaxed_in": "r²SCAN+rVV10", "starting_structure": "a measured one from the Crystallography Open Database", "slab": {"atoms": 56, "thickness_A": 24.7, "surface_cell": {"a": 6.82, "b": 9.08, "gamma": 90.0}}}, "ground_state": {"method": "r²SCAN+rVV10", "program": "dft", "energy_above_hull_meV_per_atom": 0, "magnetic_order": "none"}, "notes_on_the_results": {"notes": ["The remaining notes are on the crystal's structure and ground state.", "Learned potentials relaxed some other structures of this formula and put them higher, and DFT didn't calculate them, so one may still be lower."]}, "run_times": {"this_property": ["The learned potential PET-OMat, first guess at the structure, which DFT may not use (28 atoms): 11 s on 4 vCPUs (AMD EPYC).", "The learned potential PET-OMat, screening and relaxations of candidate slabs, 4 runs: from 89 s (at most 128 atoms, 1 face) to 8.0 min (at most 128 atoms, 13 faces) on 16 vCPUs (AMD EPYC), summing to 16 min.", "r²SCAN+rVV10 relaxation in a fixed cell, 8 runs (cell with vacuum): from 23 s (28 atoms, 6 k-points, 4 steps) to 2.6 min (84 atoms, 6 k-points, 5 steps) on 16 vCPUs (AMD EPYC), summing to 9.3 min.", "r²SCAN+rVV10 single point, 5 runs (28 atoms): from 20 s (18 k-points) to 43 s (9 k-points, cell with vacuum) on 4 vCPUs (AMD EPYC), summing to 2.2 min.", "r²SCAN+rVV10 single point, 10 runs (cell with vacuum): from 16 s (56 atoms, 2 k-points) to 50 s (84 atoms, 6 k-points) on 16 vCPUs (AMD EPYC), summing to 5.3 min.", "r²SCAN+rVV10 single point with band energies, 4 runs (cell with vacuum): from 85 s (56 atoms, 9 k-points, bands at 14 k-points) to 3.0 min (84 atoms, 6 k-points, bands at 14 k-points) on 16 vCPUs (AMD EPYC), summing to 8.0 min.", "r²SCAN+rVV10 single point with band energies, 2 runs (28 atoms, bands at 1 k-point): 19 s (12 k-points) and 22 s (18 k-points) on 4 vCPUs (AMD EPYC).", "HSE06 single point with band energies (28 atoms, 18 k-points, bands at 1 k-point): 36 s on 32 vCPUs (AMD EPYC).", "HSE06 single point, 4 runs (cell with vacuum): from 4.9 min (28 atoms, 4 k-points) to 13 min (56 atoms, 2 k-points) on 16 vCPUs (AMD EPYC), summing to 40 min.", "Together these used 21 vCPU-hours.", "These runs were for 4 cuts of its faces together."]}}